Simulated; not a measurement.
{"formula": "CsCr3O8", "space_group": "Pnma", "property": "magnetic ground state among collinear orders", "method": {"name": "r²SCAN+U (U = 1 eV on Cr)", "program": "dft", "known_error": "On oxides and halides with a U in our tests, it told rightly whether a magnet has a net moment or is an antiferromagnet in 158 of 184, missed measured ordered moments by 0.3 μB on average, and gave an order to 10 of 11 that really have none. Its competing phases and elements may have used any of our builds. Put on one zero, their energies agreed within 0.13 meV per atom in nine of ten, but about one magnetic run in fifty ended in another state."}, "notes": ["The moments are spins alone, and a site's is that within a sphere whose radius is about 0.4 of its atom's shortest bond.", "A label such as Cr1 counts that element's sites, in the structure's order.", "A real form can lie above another if it is made at high pressure or temperature. DFT can also misrank two forms, as r²SCAN puts rutile above anatase, and hcp Co above bcc.", "In our tests on oxides, the gap in r²SCAN with a U missed measured ones by 0.5 eV on average, and was about as often too wide as too narrow."], "caution": "Some of these results are doubtful; see the notes after them.", "values": {"magnetic_order": "antiferromagnetic", "kind_of_order_is_decided_in_this_method": true, "net_moment_μB_per_formula_unit": 0.0, "site_moments_μB": {"Cr1": [0.1, -0.1], "Cr2": [0.04, -0.04], "Cr3": [2.31, -2.31], "O1": [0.05, -0.05]}, "list_of_orders": [{"order": "the ground state's order (spins opposed in none of the Cr3–Cr3 pairs at 5.06 Å, all at 5.34 Å and half at 8.10 Å)", "energy_meV_per_magnetic_atom": -6.9}, {"order": "spins opposed in half of the Cr3–Cr3 pairs at 5.06 Å, half at 5.34 Å and none at 8.10 Å", "energy_meV_per_magnetic_atom": -5.5}, {"order": "spins opposed in half of the Cr3–Cr3 pairs at 5.06 Å, half at 5.34 Å and half at 8.10 Å", "energy_meV_per_magnetic_atom": -5.5}, {"order": "spins opposed in half of the Cr3–Cr3 pairs at 5.06 Å, half at 5.34 Å and all at 8.10 Å", "energy_meV_per_magnetic_atom": -5.5}, {"order": "spins opposed in all of the Cr3–Cr3 pairs at 5.06 Å, all at 5.34 Å and all at 8.10 Å", "energy_meV_per_magnetic_atom": -2.4}, {"order": "parallel spins", "energy_meV_per_magnetic_atom": 0}]}, "structure": {"cell": {"a": 16.205, "b": 5.493, "c": 8.339}, "sites": [["Cs", "4c", 0.22, 0.25, 0.0115], ["Cr", "4c", 0.1083, 0.25, 0.5447], ["Cr", "4c", 0.4193, 0.25, 0.634], ["Cr", "4c", 0.4554, 0.25, 0.2398], ["O", "4c", 0.0165, 0.25, 0.4621], ["O", "4c", 0.1795, 0.25, 0.4131], ["O", "4c", 0.3344, 0.25, 0.7308], ["O", "4c", 0.3934, 0.25, 0.4401], ["O", "8d", 0.0279, -0.0021, 0.1758], ["O", "8d", 0.1198, 0.0008, 0.6581]], "relaxed_in": "r²SCAN+U (U = 1 eV on Cr)", "starting_structure": "a measured one from the Crystallography Open Database"}, "ground_state": {"method": "r²SCAN+U", "program": "dft", "energy_above_hull_meV_per_atom": 6}, "notes_on_the_results": {"notes": ["By their coarse meshes of k-points, the list's energies can be several meV off.", "The crystal lies 6 meV per atom above another structure of this formula, one built by analogy with a form of RbCr₃O₈, in space group C2/m.", "Spins are parallel out to 5.06 Å, and opposed in all of the Cr3–Cr3 pairs at 5.34 Å and in none at 5.49 Å.", "This is the lowest state found from 13 collinear starts. The list's distances and energies, per magnetic atom, are from rougher runs with fewer k-points, on the structure relaxed from parallel spins. With the full k-points, and relaxed only where that promised a gain, this state lies 6.9 meV per magnetic atom below parallel spins. Relaxing this order promised next to no gain, so its structure is the one to which the parallel start relaxed. The list leaves out further states, from −2.4 up. The atoms that count as magnetic here are 1/3 of the Cr."]}}